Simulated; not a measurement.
{"formula": "FeTi2S4", "space_group": "C2/m", "property": "surface energy and work function", "of": {"face": "(1 0 0)", "termination": "half a plane of Fe, with S at 1.39 Å beneath it as cut"}, "method": {"name": "r²SCAN on a slab", "program": "dft", "known_error": "In our r²SCAN tests on four faces of Fe and Ni, work functions were 0.25 to 1.0 eV too low, and Fe's mean surface energy matched measurement; other magnets' are untested."}, "notes": ["The slab was started in the crystal's magnetic order, and no other was tried at the face.", "The surface stress is rough: in our test on one face of a metal, it went from 0.8 to 1.9 N/m with the mesh and the thickness.", "The moments are sizes, for each element's outermost atoms, however deep those lie. Each is within a sphere whose radius is about 0.4 of its atom's shortest bond, so a change in that bond at the face changes the value by that alone.", "The cut leaves half of one plane on each side, and a face that ends in a whole plane can have very different values.", "The cut breaks 14.6 Fe–S (2.41 to 2.48 Å) and 4.9 Fe–Ti (2.94 Å) bonds per nm², for the two new faces together.", "The slab is bare and stoichiometric. A learned potential (PET-OMat) chose its cut and starting positions, from which r²SCAN relaxed it. A reconstruction may have been missed, and no other thickness was tried.", "The remaining notes are on the crystal's structure and ground state.", "Without a U, r²SCAN can turn an insulating sulfide or selenide with moments into a metal, as r²SCAN did GaV₄S₈ in our tests, though most such metals had no gap in HSE06 either.", "r²SCAN can give a metal moments that are too large, or that the real one lacks, and can choose the wrong order.", "r²SCAN puts the magnetic metals Cr, Fe and Co too low in energy beside many of their compounds, so this crystal's energy above the hull may be too high."], "structure": {"cell": {"a": 12.979, "b": 3.441, "c": 5.982, "beta": 117.46}, "sites": [["Fe", "2a", 0, 0, 0], ["Ti", "4i", 0.2554, 0, 0.2391], ["S", "4i", 0.1208, 0, 0.7928], ["S", "4i", 0.3706, 0, 0.7071]], "relaxed_in": "r²SCAN", "starting_structure": "a calculated one from the Materials Project", "slab": {"atoms": 28, "thickness_A": 11.5, "surface_cell": {"a": 6.88, "b": 6.9, "gamma": 60.1}}}, "values": {"surface_energy_J_per_m2": 0.67, "work_function_eV": 3.96, "tensile_surface_stress_averaged_over_directions_N_per_m": -1.1, "outer_atoms_move_out_from_slab_middle_A": {"Fe": -0.6}, "moment_within_spheres_of_topmost_atoms_μB": {"Fe": 2.89, "Ti": 0.47}, "their_moment_within_spheres_in_the_crystal_μB": {"Fe": 3.05, "Ti": 0.45}}, "ground_state": {"method": "r²SCAN", "program": "dft", "energy_above_hull_meV_per_atom": 2, "magnetic_order": "ferrimagnetic"}, "run_times": {"this_property": ["The learned potential PET-OMat, first guess at the structure, which DFT may not use (7 atoms): 8 s on 4 vCPUs (AMD EPYC).", "The learned potential PET-OMat, screening and relaxations of candidate slabs, 3 runs (at most 96 atoms): from 41 s (1 face) to 5.1 min (16 faces) on 16 vCPUs (AMD EPYC), summing to 6.5 min.", "r²SCAN relaxation in a fixed cell, 3 runs (spin-polarised, cell with vacuum): from 26 s (14 atoms, 66 k-points, 5 steps) to 84 s (28 atoms, 36 k-points, 7 steps) on 16 vCPUs (AMD EPYC), summing to 2.8 min.", "r²SCAN single point, 6 runs (spin-polarised): from 41 s (14 atoms, 144 k-points, cell with vacuum) to 1.7 min (14 atoms, 768 k-points) on 16 vCPUs (AMD EPYC), summing to 7.3 min.", "Together these used 4.4 vCPU-hours.", "These runs were for 3 cuts of its faces together."]}}